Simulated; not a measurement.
{"formula": "DyPdGa", "space_group": "Pnma", "property": "electric field gradients and quadrupole couplings", "method": {"name": "r²SCAN", "program": "our DFT code", "known_error": "In our tests on 74 crystals, 83 quadrupole couplings of various elements lay typically 10% from the measured ones, and within 25% four times in five, though small ones can be far off."}, "notes": ["The gradients are for atoms at rest. Vzz is the tensor's principal value of largest size. A coupling is the size of eQVzz/h, for the isotope's tabulated quadrupole moment Q (Stone, IAEA, INDC(NDS)-0833, 2021).", "The gradient at Pd is what is left of large parts that cancel. In our repeats of gradients over 0.3 × 10²¹ V/m² that passed our other checks, our DFT code's and VASP's sizes differed by over a quarter at 3 of 36 sites of Pd and 12 of 55 of Pt.", "In our tests on five metals of lanthanides with 4f in the core, each relaxed in both codes, our DFT code's and VASP's gradients at atoms other than the lanthanide and Pt differed by up to a quarter, and small ones and their asymmetries by more.", "Any hyperfine field from the 4f moments of Dy is left out.", "The remaining notes are on the crystal's structure and ground state.", "Dy is calculated as trivalent, with its 4f electrons held in the core, so their moment and levels are left out. Its PAW file is pslibrary's, regenerated with an added f projector that was set by agreement with VASP."], "caution": "Some of these results are doubtful; see the notes after them.", "values": {"sites": {"Dy": {"Vzz_1e21_V_per_m2": null}, "Pd": {"Vzz_1e21_V_per_m2": 11.5, "asymmetry": 0.27, "isotope": "105Pd", "quadrupole_coupling_size_MHz": 183, "highest_NQR_line_MHz": 54.1}, "Ga": {"Vzz_1e21_V_per_m2": 7.03, "asymmetry": 0.14, "Vzz_axis": "along a (towards a neighbouring Pd)", "isotope": "69Ga", "quadrupole_coupling_size_MHz": 29.0, "highest_NQR_line_MHz": 14.6}}}, "structure": {"cell": {"a": 6.928, "b": 4.45, "c": 7.547}, "sites": [["Dy", "4c", 0.0174, 0.25, 0.2002], ["Pd", "4c", 0.2853, 0.25, 0.9065], ["Ga", "4c", 0.1793, 0.25, 0.5781]], "relaxed_in": "r²SCAN", "starting_structure": "a calculated one from the Materials Project"}, "ground_state": {"method": "r²SCAN", "program": "our DFT code", "energy_above_hull_meV_per_atom": 0, "magnetic_order_without_4f_moments": "none"}, "notes_on_the_results": {"notes": ["In 10²¹ V/m², Vzz comes out as +4.44 (asymmetry 0.36) at Dy. That isn't given as a value, since the 4f electrons are frozen as a round shell, which leaves out their own gradient.", "Among the atoms of Ga, Vzz lies along 2 different directions.", "By Löwdin's projections, Ga's p orbital along the axis of Vzz holds 0.75 electrons, and the two across it 0.87 each on average. These counts move charge from anions to cations, so they compare only between sites with like neighbours, and to about 0.03 electron. In our tests an imbalance of under 0.2 electron followed the gradient poorly.", "At Pd, a coarser mesh of k-points may change the gradient by up to a quarter, or by 0.04 × 10²¹ V/m² where it is small.", "The remaining notes are on the crystal's structure and ground state.", "Learned potentials relaxed some other structures of this formula and put them higher, and DFT didn't calculate them, so one may still be lower."]}, "run_times": {"this_property": ["Our DFT code, r²SCAN single point with electric field gradients, 2 runs (12 atoms): 15 s (400 k-points) and 25 s (840 k-points) on 16 vCPUs (AMD EPYC).", "Our DFT code, r²SCAN single point (12 atoms, 400 k-points): 15 s on 16 vCPUs (AMD EPYC).", "Together these used 15 vCPU-minutes."]}}